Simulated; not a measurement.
{"formula": "GeSbF5", "space_group": "P1", "property": "relaxed structure and formation energy", "method": {"name": "r²SCAN+rVV10", "program": "dft", "known_error": "On crystals of molecules or chains in our tests, it missed measured formation enthalpies by 0.07 eV per atom and volumes by 3% on average; but in 131 F-rich crystals, r²SCAN+rVV10, mostly without a U, made every volume smaller than the measured one, by 6% on average. Its competing phases and elements may have used one too. Put on one zero, their energies agreed within 0.13 meV per atom in nine of ten, but about one magnetic run in fifty ended in another state."}, "notes": ["The values with spin–orbit coupling rest on a further run, with no atom moved. All the others leave it out.", "The hull is built from a list of measured and predicted phases of these elements, in the same method. Most of those were relaxed by a learned potential and then loosely by DFT, which in a few left the potential's cell as it was.", "A label such as Ge1 counts that element's sites, in the structure's order.", "Our list of phases has no other structure of this formula, so none was compared.", "The gap of a halide in r²SCAN+rVV10 is typically 25 to 35% too narrow, by our tests.", "With spin–orbit coupling a gap in r²SCAN+rVV10 is usually too narrow, so it needn't be nearer the real one than the gap without."], "caution": "Some of these results are doubtful; see the notes after them.", "values": {"formation_energy_eV_per_atom": -2.352, "energy_above_hull_meV_per_atom": 35, "cohesive_energy_eV_per_atom": 3.96, "band_gap_eV": 4.8, "gap_is_direct": true, "least_direct_gap_eV": 4.8, "density_g_per_cm3": 4.33, "volume_Å3_per_atom": 15.84, "magnetic_order": "none", "formation_energy_with_spin_orbit_eV_per_atom": -2.345, "band_gap_with_spin_orbit_eV": 4.67, "least_direct_gap_with_spin_orbit_eV": 4.72, "dimensions_of_bonding": 1, "is_polar": true, "nearest_neighbours_Å": {"Ge–F": 1.81, "Sb–F": 1.93}, "neighbours": {"Ge1 and Ge2": "3 F at 1.81 to 2.01 Å [GeF₃ trigonal pyramid]", "Sb1": "5 F (4 at 1.93 to 2.29 and 1 at 2.69 Å) [1 more F at 2.81 Å]", "Sb2": "6 F (4 at 1.93 to 2.19 and 2 at 2.69 to 2.73 Å)", "F1": "1 Ge at 1.83 Å", "F2, F4, F5 and F10": "1 Ge at 1.95 to 2.01 Å and 1 Sb at 2.13 to 2.29 Å (Ge–F–Sb 122 to 160°)", "F3 and F8": "1 Sb at 1.93 Å", "F6": "1 Ge at 1.81 Å and 1 Sb at 2.73 Å (Ge–F–Sb 125°)", "F7 and F9": "2 Sb (1 at 1.94 to 1.96 and 1 at 2.69 Å) (118 to 135° apart)"}, "shortest_distances_of_other_pairs_Å": {"Ge–Sb": 3.72, "Ge–Ge": 3.95}, "lowest_mixture_of_other_formulas": [{"formula": "SbF3", "space_group": "Ama2", "share_of_atoms": 0.571, "formation_energy_eV_per_atom": -2.51, "structure_is_from": "the Materials Project"}, {"formula": "Ge3F8", "space_group": "P2_1/c", "share_of_atoms": 0.393, "formation_energy_eV_per_atom": -2.425, "structure_is_from": "the Materials Project"}, {"formula": "Ge", "share_of_atoms": 0.036}], "energy_above_that_mixture_meV_per_atom": 35}, "structure": {"cell": {"a": 6.023, "b": 7.17, "c": 6.193, "alpha": 108.65, "beta": 95.47, "gamma": 114.74}, "sites": [["Ge", "1a", 0, 0, 0], ["Ge", "1a", 0.4404, 0.9417, 0.5485], ["Sb", "1a", 0.1802, 0.4368, 0.7548], ["Sb", "1a", 0.7216, 0.5239, 0.2638], ["F", "1a", 0.0807, 0.7967, 0.8109], ["F", "1a", 0.0995, 0.7778, 0.3207], ["F", "1a", 0.2881, 0.2669, 0.5216], ["F", "1a", 0.3529, 0.2298, 0.067], ["F", "1a", 0.3788, 0.6653, 0.6039], ["F", "1a", 0.5446, 0.8236, 0.2991], ["F", "1a", 0.6603, 0.5635, -0.0304], ["F", "1a", 0.8514, 0.3367, 0.0856], ["F", "1a", 0.875, 0.3357, 0.5156], ["F", "1a", 0.953, 0.0806, 0.7327]], "relaxed_in": "r²SCAN+rVV10", "before_relaxation": {"source": "a calculated one from the Alexandria database", "space_group": "P1", "cell": {"a": 6.737, "b": 6.947, "c": 7.153, "alpha": 106.15, "beta": 104.7, "gamma": 114.12}, "sites": [["Ge", "1a", 0, 0, 0], ["Ge", "1a", 0.4365, 0.9367, 0.5114], ["Sb", "1a", 0.1814, 0.4618, 0.7574], ["Sb", "1a", 0.7221, 0.5097, 0.2579], ["F", "1a", 0.0318, 0.7729, 0.8236], ["F", "1a", 0.0922, 0.7597, 0.307], ["F", "1a", 0.2561, 0.2692, 0.5677], ["F", "1a", 0.3579, 0.2229, 0.1322], ["F", "1a", 0.3657, 0.7163, 0.6519], ["F", "1a", 0.49, 0.7429, 0.321], ["F", "1a", 0.6173, 0.5669, 0.0034], ["F", "1a", 0.7642, 0.2777, 0.0747], ["F", "1a", 0.879, 0.333, 0.5061], ["F", "1a", 0.971, 0.1242, 0.781]]}}, "notes_on_the_results": {"notes": ["DFT reaches this structure both by itself and after a learned potential has taken the relaxation's first steps. No distortion of lower symmetry was looked for, except any that an order of spins or orbitals brings, so the crystal may be unstable against one.", "The crystal's relaxation moved far from the starting structure.", "Through its 3 F, Ge1 shares corners with 2 Sb. Through its 3 F, Ge2 shares corners with 3 Sb. Through its 5 F, Sb1 shares corners with 2 Ge and 2 Sb (Sb–F–Sb 118 to 135°). Through its 6 F, Sb2 shares corners with 3 Ge and 2 Sb (Sb–F–Sb 118 to 135°).", "The strongest bonds, judged by their lengths, form chains, and the shortest contact between those is F–F at 2.61 Å.", "The formation energy is relative to diamond Ge, rhombohedral Sb and F₂ molecules.", "No moments survive from a start with parallel spins.", "The band gap is direct, at the zone-boundary point k = (0, 0.5, 0). Here k is in the reciprocal axes of the conventional cell."]}, "run_times": {"relaxation_and_ground_state": ["The learned potential PET-MAD, first guess at the structure, which DFT may not use (14 atoms): 21 s on 4 vCPUs (AMD EPYC).", "r²SCAN+rVV10 single point, 2 runs (14 atoms, spin-polarised): 11 s (45 k-points) and 13 s (36 k-points) on 16 vCPUs (AMD EPYC).", "r²SCAN+rVV10 single point (14 atoms, 36 k-points): 14 s on 4 vCPUs (AMD EPYC).", "r²SCAN+rVV10 relaxation, 4 runs (14 atoms): from 9 s (36 k-points, 2 steps) to 22 s (180 k-points, 2 steps) on 16 vCPUs (AMD EPYC), summing to 66 s.", "r²SCAN+rVV10 single point with band energies, 3 runs (14 atoms, 48 k-points): from 8 s (bands at 37 k-points) to 21 s (bands at 198 k-points) on 16 vCPUs (AMD EPYC), summing to 37 s.", "r²SCAN+rVV10+SOC single point with band energies, 2 runs (14 atoms, 36 k-points): 16 s (bands at 13 k-points) and 25 s (with a search for the band edges over many further k-points) on 16 vCPUs (AMD EPYC).", "Together these used 47 vCPU-minutes."]}}